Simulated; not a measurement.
{"formula": "Gd5Ru2O12", "space_group": "C2/m", "property": "electric field gradients and quadrupole couplings", "method": {"name": "r²SCAN", "program": "dft", "known_error": "In our tests on 74 crystals, none a known magnet or with a U, 83 quadrupole couplings lay typically 10% from the measured ones, but small ones can be far off, and in four salts with nearly degenerate d orbitals Fe's Mössbauer splittings were mostly 1.6 to 3 times too large."}, "notes": ["The gradients are for atoms at rest. Vzz is the tensor's principal value of largest size. A coupling is the size of eQVzz/h, for the isotope's tabulated quadrupole moment Q (Stone, IAEA, INDC(NDS)-0833, 2021). A site's number counts its element's sites in the structure's order.", "Spin–orbit coupling is left out, which can move the gradients at and beside Gd. In our tests it moved some heavy elements' by next to nothing, and Bi's in Bi₂Se₃ by over half.", "The gradient at Gd1, Gd2 and Gd3 is less sure than the known error says: in our tests on three metals, Gd's was 0.4 to 1.6 times the measured one.", "The gradients are those of the magnetic state, whose order, uneven filling of the orbitals or slight distortion can give a site a gradient or an asymmetry that the structure's symmetry forbids. Where it makes a site's atoms differ, the largest is given. An NQR line leaves out the hyperfine field of that order, which would split it.", "The remaining notes are on the crystal's structure and ground state.", "r²SCAN can choose the wrong magnetic order, or give one to a crystal that really has none."], "caution": "Some of these results are doubtful; see the notes after them.", "structure": {"cell": {"a": 12.471, "b": 5.847, "c": 7.428, "beta": 107.47}, "sites": [["Gd", "2a", 0, 0, 0], ["Gd", "4i", 0.304, 0, 0.1412], ["Gd", "4i", 0.3097, 0, 0.6697], ["Ru", "4h", 0, 0.2356, 0.5], ["O", "4i", 0.0003, 0, 0.6901], ["O", "4i", 0.4996, 0, 0.3228], ["O", "8j", 0.1538, 0.2507, 0.0756], ["O", "8j", 0.162, 0.2564, 0.5811]], "relaxed_in": "r²SCAN", "starting_structure": "a calculated one from the Open Quantum Materials Database"}, "values": {"sites": {"Gd1": {"Vzz_1e21_V_per_m2": -16.0, "asymmetry": 0.65, "isotope": "155Gd", "quadrupole_coupling_size_MHz": 491, "highest_NQR_line_MHz": 262}, "Gd2": {"Vzz_1e21_V_per_m2": 4.86, "asymmetry": 0.33, "isotope": "155Gd", "quadrupole_coupling_size_MHz": 149, "highest_NQR_line_MHz": 75.9}, "Gd3": {"Vzz_1e21_V_per_m2": 3.42, "asymmetry": 0.96, "isotope": "155Gd", "quadrupole_coupling_size_MHz": 105, "highest_NQR_line_MHz": 60.0}, "Ru": {"Vzz_1e21_V_per_m2": -2.01, "asymmetry": 0.7, "isotope": "101Ru", "quadrupole_coupling_size_MHz": 22.3, "highest_NQR_line_MHz": 6.21}, "O1": {"Vzz_1e21_V_per_m2": -7.33, "asymmetry": 0.49, "Vzz_axis": "at 90° to its shortest bond (to Ru)", "isotope": "17O", "quadrupole_coupling_size_MHz": 4.54, "highest_NQR_line_MHz": 1.3}, "O2": {"Vzz_1e21_V_per_m2": -5.76, "asymmetry": 0.75, "Vzz_axis": "at 90° to its shortest bond (to Ru)", "isotope": "17O", "quadrupole_coupling_size_MHz": 3.56, "highest_NQR_line_MHz": 0.982}, "O3": {"Vzz_1e21_V_per_m2": -0.91, "asymmetry": 0.23, "isotope": "17O", "quadrupole_coupling_size_MHz": 0.561, "highest_NQR_line_MHz": 0.167}, "O4": {"Vzz_1e21_V_per_m2": 4.86, "asymmetry": 0.33, "Vzz_axis": "towards a neighbouring Ru", "isotope": "17O", "quadrupole_coupling_size_MHz": 3.01, "highest_NQR_line_MHz": 0.883}}}, "ground_state": {"method": "r²SCAN", "program": "dft", "energy_above_hull_meV_per_atom": 0, "magnetic_order": "antiferromagnetic"}, "notes_on_the_results": {"notes": ["By Löwdin's projections, O1's p orbital along the axis of Vzz holds 1.75 electrons, and the two across it 1.57 each on average; O2's p orbital along the axis of Vzz holds 1.71 electrons, and the two across it 1.61 each on average; O4's p orbital along the axis of Vzz holds 1.57 electrons, and the two across it 1.68 each on average. These counts move charge from anions to cations, so they compare only between sites with like neighbours, and to about 0.03 electron. So small an imbalance says little about the gradient.", "Where the asymmetry is near 1, Vzz's sign and axis say little.", "The remaining notes are on the crystal's structure and ground state.", "Without a U, the gap in r²SCAN of a compound with moments on an open d shell can be several times too narrow.", "The ground state leaves out spin–orbit coupling, which is strong on Ru, and can change or remove the moments, and with them the order and any gap."]}, "run_times": {"this_property": ["r²SCAN single point with electric field gradients (38 atoms, 120 k-points, spin-polarised): 2.1 min on 16 vCPUs (Intel Xeon).", "r²SCAN single point (38 atoms, 120 k-points, spin-polarised): 4.1 min on 16 vCPUs (Intel Xeon).", "Together these used 99 vCPU-minutes."]}}